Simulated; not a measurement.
{"formula": "KNaSmNbO5", "space_group": "P4/nmm", "property": "infrared spectrum", "method": {"name": "r²SCAN, from the harmonic vibrations at Γ and the Born charges", "program": "our DFT code", "known_error": "In our tests of r²SCAN on 200 measured infrared and Raman lines of 41 crystals, half of the frequencies were within 1.6% and nine in ten within 7%, soft ones worst, but no intensity was compared with a measurement; none of those tests used our PAW files with 4f in the core."}, "notes": ["By symmetry, the optical modes are 5A1g + 3B1g + 2B2g + 8Eg, seen in Raman spectra alone; 6A2u + 7Eu, seen in infrared spectra alone; and A1u + A2g + 2B1u + B2u, seen in neither.", "Only a few kinds of bond are examined in naming a mode's motion, so it may also stretch others.", "The lines are at their harmonic, transverse frequencies. Stability away from Γ wasn't calculated. Intensities are areas, averaged over directions and for a mole of the formula as it's written. A relative one has the largest as 100, and is null where symmetry forbids the line. Brackets give the direction of the field that is absorbed. Only the main shares of the kinetic energy are given.", "The remaining notes are on the crystal's structure and ground state.", "Sm is calculated as trivalent, with its 4f electrons held in the core, so their moment and levels are left out. Its PAW file is pslibrary's, regenerated with an added f projector that was set by agreement with VASP.", "Sm's empty 4f level may really lie below the conduction band, and narrow the gap.", "The gap in r²SCAN is usually too narrow, unless a real 4f level lies inside it."], "caution": "Some of these results are doubtful; see the notes after them.", "values": {"infrared_active_lines": 13, "strongest_line_cm-1": 359, "its_intensity_km_per_mol": 1671, "total_intensity_km_per_mol": 5922, "highest_polar_longitudinal_frequency_cm-1": 845, "lines": [{"frequency_cm-1": 67, "symmetry": "B1g", "relative_intensity": null, "raman_active": true, "kinetic_energy": "K 90%"}, {"frequency_cm-1": 78, "symmetry": "A2u (∥ c)", "relative_intensity": 7, "raman_active": false, "kinetic_energy": "K 87%"}, {"frequency_cm-1": 94, "symmetry": "Eg", "relative_intensity": null, "raman_active": true, "kinetic_energy": "Nb 37%, Sm 34%, K 17%"}, {"frequency_cm-1": 104, "symmetry": "Eu (⊥ c)", "relative_intensity": 0, "raman_active": false, "kinetic_energy": "K 72%, Sm 22%"}, {"frequency_cm-1": 114, "symmetry": "B1g", "relative_intensity": null, "raman_active": true, "kinetic_energy": "Sm 90%"}, {"frequency_cm-1": 129, "symmetry": "Eg", "relative_intensity": null, "raman_active": true, "kinetic_energy": "K 75%"}, {"frequency_cm-1": 134, "symmetry": "A2g", "relative_intensity": null, "raman_active": false, "kinetic_energy": "O 100%", "motion": "turns NbO₅ groups"}, {"frequency_cm-1": 145, "symmetry": "Eg", "relative_intensity": null, "raman_active": true, "kinetic_energy": "Sm 46%, O 21%, Na 18%"}, {"frequency_cm-1": 156, "symmetry": "Eu (⊥ c)", "relative_intensity": 36, "raman_active": false, "kinetic_energy": "O 35%, Sm 27%, Nb 20%"}, {"frequency_cm-1": 160, "symmetry": "B1u", "relative_intensity": null, "raman_active": false, "kinetic_energy": "O 100%", "motion": "bends NbO₅ groups"}, {"frequency_cm-1": 175, "symmetry": "Eu (⊥ c)", "relative_intensity": 1, "raman_active": false, "kinetic_energy": "O 71%", "motion": "turns NbO₅ groups"}, {"frequency_cm-1": 189, "symmetry": "A1g", "relative_intensity": null, "raman_active": true, "kinetic_energy": "Nb 63%, Na 20%, O 16%", "motion": "shifts NbO₅ groups"}, {"frequency_cm-1": 200, "symmetry": "Eg", "relative_intensity": null, "raman_active": true, "kinetic_energy": "O 78%", "motion": "turns NbO₅ groups"}, {"frequency_cm-1": 203, "symmetry": "A2u (∥ c)", "relative_intensity": 4, "raman_active": false, "kinetic_energy": "Sm 55%, Nb 27%"}, {"frequency_cm-1": 239, "symmetry": "A1u", "relative_intensity": null, "raman_active": false, "kinetic_energy": "O 100%", "motion": "turns NbO₅ groups"}, {"frequency_cm-1": 241, "symmetry": "A1g", "relative_intensity": null, "raman_active": true, "kinetic_energy": "Na 76%"}, {"frequency_cm-1": 246, "symmetry": "A2u (∥ c)", "relative_intensity": 7, "raman_active": false, "kinetic_energy": "Na 86%"}, {"frequency_cm-1": 260, "symmetry": "Eu (⊥ c)", "relative_intensity": 21, "raman_active": false, "kinetic_energy": "Na 71%, O 21%"}, {"frequency_cm-1": 278, "symmetry": "Eg", "relative_intensity": null, "raman_active": true, "kinetic_energy": "Na 61%, O 30%"}, {"frequency_cm-1": 283, "symmetry": "B2g", "relative_intensity": null, "raman_active": true, "kinetic_energy": "O 100%", "motion": "bends NbO₅ groups"}, {"frequency_cm-1": 285, "symmetry": "Eu (⊥ c)", "relative_intensity": 7, "raman_active": false, "kinetic_energy": "O 91%", "motion": "bends NbO₅ groups"}, {"frequency_cm-1": 359, "symmetry": "Eu (⊥ c)", "relative_intensity": 100, "raman_active": false, "kinetic_energy": "O 68%, Nb 32%", "motion": "bends NbO₅ groups"}, {"frequency_cm-1": 360, "symmetry": "Eg", "relative_intensity": null, "raman_active": true, "kinetic_energy": "O 96%", "motion": "bends NbO₅ groups"}, {"frequency_cm-1": 395, "symmetry": "Eg", "relative_intensity": null, "raman_active": true, "kinetic_energy": "O 74%, Nb 22%", "motion": "bends NbO₅ groups"}, {"frequency_cm-1": 403, "symmetry": "A2u (∥ c)", "relative_intensity": 23, "raman_active": false, "kinetic_energy": "O 75%, Nb 19%", "motion": "bends NbO₅ groups"}, {"frequency_cm-1": 442, "symmetry": "A1g", "relative_intensity": null, "raman_active": true, "kinetic_energy": "O 94%", "motion": "bends NbO₅ groups"}, {"frequency_cm-1": 483, "symmetry": "B1g", "relative_intensity": null, "raman_active": true, "kinetic_energy": "O 100%", "motion": "bends NbO₅ groups"}, {"frequency_cm-1": 501, "symmetry": "B1u", "relative_intensity": null, "raman_active": false, "kinetic_energy": "O 100%", "motion": "stretches Nb–O antisymmetrically"}, {"frequency_cm-1": 540, "symmetry": "B2g", "relative_intensity": null, "raman_active": true, "kinetic_energy": "O 100%", "motion": "stretches Nb–O antisymmetrically"}, {"frequency_cm-1": 554, "symmetry": "B2u", "relative_intensity": null, "raman_active": false, "kinetic_energy": "O 100%", "motion": "bends NbO₅ groups"}, {"frequency_cm-1": 591, "symmetry": "Eu (⊥ c)", "relative_intensity": 95, "raman_active": false, "kinetic_energy": "O 88%", "motion": "stretches Nb–O antisymmetrically"}, {"frequency_cm-1": 603, "symmetry": "Eg", "relative_intensity": null, "raman_active": true, "kinetic_energy": "O 85%", "motion": "stretches Nb–O antisymmetrically"}, {"frequency_cm-1": 722, "symmetry": "A2u (∥ c)", "relative_intensity": 35, "raman_active": false, "kinetic_energy": "O 88%", "motion": "stretches Nb–O"}, {"frequency_cm-1": 744, "symmetry": "A1g", "relative_intensity": null, "raman_active": true, "kinetic_energy": "O 89%", "motion": "stretches Nb–O"}, {"frequency_cm-1": 805, "symmetry": "A1g", "relative_intensity": null, "raman_active": true, "kinetic_energy": "O 90%", "motion": "stretches Nb–O"}, {"frequency_cm-1": 806, "symmetry": "A2u (∥ c)", "relative_intensity": 17, "raman_active": false, "kinetic_energy": "O 94%", "motion": "stretches Nb–O"}]}, "structure": {"origin_choice": 2, "cell": {"a": 5.685, "c": 8.23}, "sites": [["K", "2a", 0.75, 0.25, 0], ["Na", "2c", 0.25, 0.25, 0.2413], ["Sm", "2b", 0.75, 0.25, 0.5], ["Nb", "2c", 0.25, 0.25, 0.7414], ["O", "2c", 0.25, 0.25, 0.9651], ["O", "8j", 0.0186, 0.0186, 0.6692]], "relaxed_in": "r²SCAN", "starting_structure": "a calculated one from the Materials Project"}, "ground_state": {"method": "r²SCAN", "program": "our DFT code", "energy_above_hull_meV_per_atom": 0, "magnetic_order_without_4f_moments": "none"}, "notes_on_the_results": {"notes": ["The second strongest line, at 591 cm⁻¹, is 95% as strong as the strongest, so a small error could make them change places.", "The Born charges, as means over directions and each element's atoms, are 1.21 for K, 1.20 for Na, 3.82 for Sm, 4.34 for Nb and −2.11 for O. A line's dipole needn't follow from the mean Born charges, since their principal values run from −3.25 to −1.12 for O."]}, "run_times": {"this_property": ["Our DFT code, r²SCAN DFPT Γ-point phonons, permittivity and Born charges with their ground state (18 atoms, 36 k-points): 3.0 min on 16 vCPUs (AMD EPYC)."]}}